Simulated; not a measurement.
{"formula": "Ga3AsTe2Se", "space_group": "Cm", "property": "dielectric response", "method": {"name": "r²SCAN perturbation theory for the field, and r²SCAN+rVV10 finite displacements for the vibrations, at 0 K", "program": "dft", "known_error": "In our tests against measurements, in r²SCAN, electronic permittivities of main-group and closed-shell compounds were typically 4% too high (65 crystals), and static ones under 20 were 4% off (85, mostly measured at room temperature)."}, "notes": ["In our tests on crystals that have gaps under 1.5 eV and no Pb or Bi, the electronic permittivity was up to 40% off.", "The indices and the reflectance, at normal incidence, hold well below the gap and above the vibrations, and the polarisability is by Clausius and Mossotti's relation. A single permittivity is a mean over directions, and the single index and the reflectance follow from the mean electronic permittivity. The principal indices are listed lowest first, and the birefringence is their spread.", "Tensors have x along a and y in the plane of a and b, and a Born tensor is that of the atom at its site's listed position, with a row for each direction of the field. An element's sites are numbered in the structure's order.", "The listed frequencies are harmonic, at Γ and transverse, with each degenerate set given once. Stability away from Γ wasn't calculated.", "The static permittivity is for a cell that keeps its shape, so it leaves out any part from a piezoelectric strain.", "The values leave out spin–orbit coupling.", "The remaining notes are on the crystal's structure and ground state.", "Without spin–orbit coupling, a narrow gap in r²SCAN+rVV10 of a compound of Sb, Te, Hg or Tl can be too wide as well as too narrow."], "caution": "Some of these results are doubtful; see the notes after them.", "values": {"static_permittivity": 12.4, "electronic_permittivity": 9.51, "ionic_permittivity": 2.94, "refractive_index": 3.08, "principal_refractive_indices": [3.025, 3.108, 3.116], "birefringence": 0.091, "reflectance_below_the_gap": 0.26, "electronic_polarisability_Å3_per_formula_unit": 33.5, "static_permittivity_tensor": [[11.8, 0, -0.2], [0, 13.9, 0], [-0.2, 0, 11.6]], "electronic_permittivity_tensor": [[9.53, 0, -0.26], [0, 9.66, 0], [-0.26, 0, 9.33]], "born_charges_e": [{"site": "Ga1", "mean": 2.48, "tensor": [[2.24, 0, 0.46], [0, 2.64, 0], [-0.5, 0, 2.56]]}, {"site": "Ga2", "mean": 2.5, "tensor": [[2.82, 0, -0.16], [0, 2.57, 0], [-0.11, 0, 2.1]]}, {"site": "Ga3", "mean": 2.31, "tensor": [[2.19, 0, -0.44], [0, 2.41, 0], [0.36, 0, 2.33]]}, {"site": "As", "mean": -2.02, "tensor": [[-1.84, 0, 0.02], [0, -2.34, 0], [0.14, 0, -1.89]]}, {"site": "Te1", "mean": -1.59, "tensor": [[-1.83, 0, -0.5], [0, -2.2, 0], [-0.53, 0, -0.75]]}, {"site": "Te2", "mean": -1.76, "tensor": [[-0.63, 0, 0.48], [0, -2.21, 0], [0.3, 0, -2.45]]}, {"site": "Se", "mean": -1.91, "tensor": [[-2.95, 0, 0.15], [0, -0.88, 0], [0.34, 0, -1.91]]}], "infrared_active_frequencies_cm-1": [44, 52, 60, 67, 83, 97, 136, 158, 172, 173, 187, 188, 221, 232, 238, 252, 272, 281], "permittivity_that_each_adds": [0.37, 0.04, 0.13, 0.03, 0.01, 0.06, 0.1, 0.06, 0.37, 0.2, 0.21, 0.21, 0.18, 0.05, 0.32, 0.14, 0.32, 0.14], "other_optical_frequencies_cm-1": [], "highest_polar_longitudinal_frequency_cm-1": 290}, "structure": {"cell": {"a": 13.361, "b": 4.065, "c": 7.073, "beta": 99.12}, "sites": [["Ga", "2a", 0, 0, 0], ["Ga", "2a", 0.2358, 0, 0.7912], ["Ga", "2a", 0.4863, 0, 0.527], ["As", "2a", 0.4242, 0, 0.8335], ["Te", "2a", 0.6836, 0, 0.5537], ["Te", "2a", 0.9103, 0, 0.3132], ["Se", "2a", 0.1775, 0, 0.0867]], "relaxed_in": "r²SCAN+rVV10", "starting_structure": "a calculated one, made by putting other elements into a structure from the Materials Project or the Crystallography Open Database and relaxing it with the learned potential PET-OMat"}, "ground_state": {"method": "r²SCAN+rVV10", "program": "dft", "energy_above_hull_meV_per_atom": 17, "magnetic_order": "none"}, "notes_on_the_results": {"notes": ["The least direct gap is only 0.94 eV in r²SCAN+rVV10, whose gaps are usually too narrow, so the electronic permittivity and the figures that grow with it may be too large. In our tests r²SCAN's ε∞ was 7% above measurement in GaAs, but 29% in Cu₂O, whose band edge has d states.", "Of the 2.94 that the ions add to the mean permittivity, 0.37 comes from the vibration at 44 cm⁻¹ (kinetic energy 54% Se, 19% Te and 19% Ga), 0.37 from that at 172 cm⁻¹ (63% Ga and 37% Te) and 0.32 from that at 272 cm⁻¹ (57% Ga and 36% Se). The polar vibrations' mean frequency, weighted by what each adds and taken over inverse squares, is 97 cm⁻¹.", "The lowest optical vibration's kinetic energy is 54% Se, 19% Te and 19% Ga, and the highest one's 66% Ga and 26% Se."]}, "run_times": {"this_property": ["r²SCAN+rVV10 finite-difference Γ-point phonons with their ground state (7 atoms, 128 k-points): 2.2 min on 16 vCPUs (Intel Xeon).", "r²SCAN DFPT permittivity and Born charges with their ground state (7 atoms, 128 k-points, 363-point k-mesh for the density and further k-points of its own for the field's response): 33 min on 4 vCPUs (AMD EPYC 7571).", "Together these used 2.8 vCPU-hours."]}}